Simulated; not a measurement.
{"formula": "BaYMg6", "space_group": "P-6m2", "property": "electric field gradients and quadrupole couplings", "method": {"name": "r²SCAN", "program": "dft", "known_error": "In our tests on 74 crystals, 83 quadrupole couplings of various elements lay typically 10% from the measured ones, and within 25% four times in five, though small ones can be far off."}, "notes": ["The gradients are for atoms at rest. Vzz is the tensor's principal value of largest size. A coupling is the size of eQVzz/h, for the isotope's tabulated quadrupole moment Q (Stone, IAEA, INDC(NDS)-0833, 2021). A site's number counts its element's sites in the structure's order."], "caution": "Some of these results are doubtful; see the notes after them.", "values": {"sites": {"Ba": {"Vzz_1e21_V_per_m2": 0.49, "asymmetry": 0.0, "isotope": "137Ba", "quadrupole_coupling_size_MHz": 2.82, "highest_NQR_line_MHz": 1.41}, "Y": {"Vzz_1e21_V_per_m2": 3.88, "asymmetry": 0.0}, "Mg1": {"Vzz_1e21_V_per_m2": -0.57, "asymmetry": 0.23, "Vzz_axis": "along c", "isotope": "25Mg", "quadrupole_coupling_size_MHz": 2.75, "highest_NQR_line_MHz": 0.816}, "Mg2": {"Vzz_1e21_V_per_m2": -1.34, "asymmetry": 0.38, "Vzz_axis": "at right angles to c (towards a neighbouring Y)", "isotope": "25Mg", "quadrupole_coupling_size_MHz": 6.46, "highest_NQR_line_MHz": 1.89}}}, "structure": {"cell": {"a": 7.019, "c": 5.305}, "sites": [["Ba", "1a", 0, 0, 0], ["Y", "1d", "1/3", "2/3", 0.5], ["Mg", "3j", 0.5032, 0.4968, 0], ["Mg", "3k", 0.8177, 0.1823, 0.5]], "relaxed_in": "r²SCAN", "starting_structure": "a calculated one from the Alexandria database"}, "ground_state": {"method": "r²SCAN", "program": "dft", "energy_above_hull_meV_per_atom": 108, "magnetic_order": "none"}, "notes_on_the_results": {"notes": ["At Ba and Y, a coarser mesh of k-points may change the gradient by up to a quarter, or by 0.04 × 10²¹ V/m² where it is small."]}, "run_times": {"this_property": ["r²SCAN single point with electric field gradients (8 atoms, 2,304 k-points): 19 s on 16 vCPUs (Intel Xeon).", "r²SCAN single point with electric field gradients (8 atoms, 972 k-points): 32 s on 4 vCPUs (Intel Xeon).", "Together these used 7.2 vCPU-minutes."]}}